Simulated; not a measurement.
{"formula": "Bi2Mo3O12", "space_group": "P2_1/c", "property": "the gap in a hybrid made for molecules, with unscreened exchange at long range", "method": {"name": "a long-range corrected hybrid, starting from the crystal as relaxed in r²SCAN", "program": "dft", "settings": {"hybrid": "CAM-B3LYP"}, "run_in": "CAM-B3LYP", "as_run": ["The DFT code calculated the crystal as relaxed in r²SCAN, with no atom moved, in CAM-B3LYP, which has 19% exact exchange at short range and 65% at long range, with parameters fitted to molecules."], "in_general": "CAM-B3LYP (Yanai et al., 2004) and LC-ωPBE (Vydrov and Scuseria, 2006) lack a crystal's screening. Spin–orbit coupling and zero-point motion are left out. Allowing for those, in our tests CAM-B3LYP's gaps were 1 to 3 eV too wide in semiconductors and main-group oxides, and LC-ωPBE's 4 to 5, reaching 5 and 7 with partly filled d shells. CAM-B3LYP was within about 1 eV in alkali halides and alkaline-earth fluorides. The DFT code gives the levels and the moments. Our own scripts find the band edges, taking levels between the k-mesh's points from a like hybrid of shorter range.", "caveats": ["Spin–orbit coupling, which is left out, may narrow this gap. In our tests on 266 insulators with bismuth, pooled over methods from PBE and r²SCAN to hybrids and G₀W₀, it took 0.45 eV off the gap in the median, and up to 1.7."]}, "notes": ["The DFT code calculated the crystal as relaxed in r²SCAN, with no atom moved, in CAM-B3LYP, which has 19% exact exchange at short range and 65% at long range, with parameters fitted to molecules."], "values": {"band_gap_by_CAM-B3LYP_in_eV": 6.6}, "structure": {"cell": {"a": 7.709, "b": 11.463, "c": 11.951, "beta": 114.61}, "sites": [["Bi", "4e", 0.09, 0.1294, 0.4181], ["Bi", "4e", 0.2634, 0.6329, 0.7562], ["Mo", "4e", 0.0435, 0.6139, 0.4191], ["Mo", "4e", 0.2601, 0.1321, 0.8006], ["Mo", "4e", 0.4241, 0.6501, 0.1073], ["O", "4e", 0.0444, 0.2087, 0.8007], ["O", "4e", 0.0606, 0.0542, 0.2394], ["O", "4e", 0.1276, 0.2108, 0.0783], ["O", "4e", 0.1345, 0.5493, 0.5777], ["O", "4e", 0.1564, 0.0584, 0.6603], ["O", "4e", 0.2219, 0.6962, 0.1489], ["O", "4e", 0.2319, 0.7043, 0.4328], ["O", "4e", 0.2962, 0.5606, 0.9791], ["O", "4e", 0.3035, 0.0289, 0.9111], ["O", "4e", 0.3754, 0.2069, 0.4284], ["O", "4e", 0.4568, 0.0503, 0.2799], ["O", "4e", 0.4881, 0.185, 0.7973]], "relaxed_in": "r²SCAN", "starting_structure": "a calculated one from the Materials Project"}, "notes_on_the_results": {"notes": ["Band gap (CAM-B3LYP): 6.60 eV, indirect, from a point near k = (0.17, 0, 0.33) to a point near k = (0.03, 0, 0.11). At their nearest, the two edges' k-points lie 0.21 Å⁻¹ apart. The least direct gap is 6.64 eV, at a point near k = (0.12, 0.06, 0.3). Spin–orbit coupling, which is left out, may narrow this gap. In our tests on 266 insulators with bismuth, pooled over methods from PBE and r²SCAN to hybrids and G₀W₀, it took 0.45 eV off the gap in the median, and up to 1.7. r²SCAN's own gap is 2.90 eV, and its least direct gap is 2.94 eV. Here k is in the reciprocal axes of the conventional cell."]}, "run_times": {"this_calculation": ["CAM-B3LYP single point (68 atoms, 6 k-points): 3.1 min on 32 vCPUs (AMD EPYC).", "The DFT code, double-range-separated hybrid single point with band energies (68 atoms, 6 k-points, bands at 9 k-points): 13 min on 32 vCPUs (Intel Xeon).", "Together these used 8.5 vCPU-hours."]}}